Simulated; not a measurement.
{"formula": "Ga2(HPO3)3", "space_group": "P6_3/m", "property": "relaxed structure and formation energy", "method": {"name": "r²SCAN", "program": "dft", "known_error": "On oxides and halides in our tests, it missed measured formation enthalpies by 0.07 eV per atom and volumes by 1% on average. Its competing phases and elements may have used one too. Put on one zero, their energies agreed within 0.13 meV per atom in nine of ten, but about one magnetic run in fifty ended in another state."}, "notes": ["The hull is built from a list of measured and predicted phases of these elements, in the same method. Most of those were relaxed by a learned potential and then loosely by DFT, which in a few left the potential's cell as it was.", "A label such as O1 counts that element's sites, in the structure's order.", "Our list of phases has no other structure of this formula, so none was compared.", "The gap in r²SCAN is typically 20 to 30% too narrow, by our tests."], "values": {"formation_energy_eV_per_atom": -1.839, "energy_above_hull_meV_per_atom": 0, "cohesive_energy_eV_per_atom": 4.69, "band_gap_eV": 6.35, "gap_is_direct": false, "least_direct_gap_eV": 6.36, "density_g_per_cm3": 3.18, "volume_Å3_per_atom": 11.65, "magnetic_order": "none", "dimensions_of_bonding": 3, "is_polar": false, "nearest_neighbours_Å": {"H–P": 1.39, "P–O": 1.51, "Ga–O": 1.89}, "neighbours": {"Ga": "6 O (3 at 1.89 and 3 at 2.05 Å) [GaO₆ octahedron, angles 76 to 99°]", "H": "1 P at 1.39 Å", "P": "1 H at 1.39 Å and 3 O (2 at 1.51 and 1 at 1.55 Å)", "O1": "1 P at 1.55 Å and 2 Ga at 2.05 Å", "O2": "1 P at 1.51 Å and 1 Ga at 1.89 Å (P–O–Ga 142°)"}, "shortest_distances_of_other_pairs_Å": {"Ga–Ga": 2.9}, "lowest_mixture_of_other_formulas": [{"formula": "GaHP2O7", "space_group": "P2_1/c", "share_of_atoms": 0.485, "formation_energy_eV_per_atom": -2.146, "structure_is_by_analogy": true}, {"formula": "GaPO4·H2O", "space_group": "C2/c", "share_of_atoms": 0.397, "formation_energy_eV_per_atom": -1.905, "structure_is_by_analogy": true}, {"formula": "GaP", "space_group": "F-43m", "share_of_atoms": 0.059, "formation_energy_eV_per_atom": -0.526, "structure_is_from": "the Materials Project"}, {"formula": "PH3", "space_group": "Pnma", "share_of_atoms": 0.059, "formation_energy_eV_per_atom": -0.032, "structure_is_from": "our own calculations"}], "energy_above_that_mixture_meV_per_atom": -9}, "measured": ["Measured at an unlisted temperature: a = 7.914 Å and c = 7.241 Å (Morris et al., Acta Crystallographica C, 1994; COD 2009602). The relaxed volume is 0.9% larger. In the measured cell, the relaxed fractional coordinates put every atom but H within 0.04 Å of its measured place, and every H within 0.16 Å. A measured place of H is often rough, above all where it was found with X-rays, which hardly see H and put it too near the atom that it is bonded to.", "Measured: volume 11.55 Å³/atom (diffraction)."], "structure": {"cell": {"a": 7.942, "c": 7.253}, "sites": [["Ga", "4f", "1/3", "2/3", 0.0504], ["H", "6h", 0.0262, 0.1829, 0.25], ["P", "6h", 0.3568, 0.0475, 0.25], ["O", "6h", 0.1297, 0.5188, 0.25], ["O", "12i", 0.1642, 0.7317, 0.5739]], "relaxed_in": "r²SCAN", "before_relaxation": {"source": "a measured one from the Crystallography Open Database", "space_group": "P6_3/m", "cell": {"a": 7.914, "c": 7.241}, "sites": [["Ga", "4f", "1/3", "2/3", 0.0498], ["H", "6h", 0.009, 0.187, 0.25], ["P", "6h", 0.3525, 0.045, 0.25], ["O", "6h", 0.1327, 0.5241, 0.25], ["O", "12i", 0.1614, 0.7329, 0.5727]]}}, "notes_on_the_results": {"notes": ["DFT reaches this structure both by itself and after a learned potential has taken the relaxation's first steps. No distortion of lower symmetry was looked for, except any that an order of spins or orbitals brings, so the crystal may be unstable against one.", "Through its 6 O, Ga shares a face with 1 Ga, and corners with 6 P. Through its 1 H and 3 O, P shares corners with 4 Ga.", "The formation energy is relative to α-Ga, H₂ molecules, black P (measured enthalpies usually start from red P or else from white P, which lies higher) and O₂ molecules.", "The relaxed crystal is itself among the listed phases, one from the Materials Project, and the Materials Project or the COD lists a sample in its space group.", "No moments survive from a start with parallel spins.", "The band gap is indirect, from a point near k = (0.11, 0.28, 0) to Γ. The least direct gap lies at Γ. Here k is in the reciprocal axes of the conventional cell."]}, "run_times": {"relaxation_and_ground_state": ["The learned potential PET-MAD, first guess at the structure, which DFT may not use (34 atoms): 12 s on 4 vCPUs (Intel Xeon).", "r²SCAN single point, 3 runs (34 atoms): from 14 s to 16 s (both of those: 36 k-points, spin-polarised) on 4 vCPUs (Intel Xeon 6975P-C), summing to 45 s.", "r²SCAN relaxation, 2 runs (34 atoms): 12 s (3×3×3 k-mesh, 7 steps) and 19 s (36 k-points, 6 steps) on 4 vCPUs (AMD EPYC 9R45).", "r²SCAN single point with band energies, 2 runs (34 atoms, 36 k-points): 19 s (bands at 17 k-points) and 34 s (bands at 41 k-points) on 4 vCPUs (Intel Xeon).", "Together these used 9.4 vCPU-minutes."]}}